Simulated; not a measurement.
{"formula": "La2CoPtO6", "space_group": "R-3", "property": "magnetic ordering temperature, exchange couplings and magnons", "method": {"name": "r²SCAN+U (U = 2.3 eV on Co) fit to collinear orders' energies, with a classical Monte Carlo", "program": "The DFT code and UppASD 6.0.2", "known_error": "On oxides and fluorides with a U it was mostly too low, and came within a quarter of the measured ordering temperature for 7 of 9 in our first test but only 1 of 11 in a second, where it gave 0.1 to 2 times the measured one, and it was far too high for a ferromagnetic iodide."}, "notes": ["The couplings are from the energies of collinear orders, with the relaxed crystal held. 12 runs were made, in cells of up to 40 atoms. The k-meshes have 16 to 36 points.", "The magnons are from linear spin-wave theory without anisotropy.", "The Curie–Weiss temperature is much rougher than an ordering temperature, and can have the wrong sign where couplings compete.", "A coupling's neighbours are the number of such pairs that an atom of its first site has, on average.", "With the same couplings, quantum spins S would have mean-field and Curie–Weiss temperatures (S + 1)/S times as large as these classical ones.", "With a U the couplings and magnons may still be too strong. Classical spins order too low, which can hide that in the temperature.", "The values leave out spin–orbit coupling.", "The remaining notes are on the crystal's structure and ground state.", "In our tests on oxides, the gap in r²SCAN with a U missed measured ones by 0.5 eV on average, and was about as often too wide as too narrow.", "r²SCAN+U can choose the wrong magnetic order, or give one to a crystal that really has none."], "values": {"neel_temperature_K": 20, "mean_field_temperature_K": 26, "curie_weiss_temperature_K": -23, "model_keeps_the_order": true, "magnon_bandwidth_meV": 5.1, "fastest_magnon_speed_km_per_s": 3.1, "mean_spins_with_what_they_induce_μB": {"Co": 3.0}, "chief_couplings": [{"pair": "Co–Co", "distance_Å": 5.53, "neighbours": 6, "spins": "33% opposed", "J_meV": 0.16}, {"pair": "Co–Co", "distance_Å": 5.7, "neighbours": 6, "spins": "67% opposed", "J_meV": -0.1}, {"pair": "Co–Co", "distance_Å": 7.95, "neighbours": 6, "spins": "opposed", "J_meV": -1.03}]}, "structure": {"cell": {"a": 5.705, "c": 13.333}, "sites": [["La", "6c", 0, 0, 0.2511], ["Co", "3a", 0, 0, 0], ["Pt", "3b", 0, 0, 0.5], ["O", "18f", 0.0037, 0.4188, 0.2492]], "relaxed_in": "r²SCAN+U (U = 2.3 eV on Co)", "starting_structure": "a calculated one from the Alexandria database"}, "ground_state": {"method": "r²SCAN+U", "program": "dft", "energy_above_hull_meV_per_atom": 11, "magnetic_order": "antiferromagnetic"}, "notes_on_the_results": {"notes": ["They are fitted to E = −Σ J e·e over pairs of unit vectors, so a positive J favours parallel spins. There are 3 couplings, out to 7.9 Å, which take in those of longer bonds. The fit misses the energies by 0.03 meV per spin, where those energies span 6.5 meV per spin.", "All of one atom's couplings add up to: Co +6.72 meV. In such a sum each counts as positive where it favours this order. In the model, parallel spins lie 6.3 meV per spin above this order, with the structure held.", "In the model this order is stable against every small turn, so no spiral, canting or other order lies lower.", "The remaining notes are on the crystal's structure and ground state.", "The crystal lies 11 meV per atom above another structure of this formula, one from our own calculations in space group P2_1/c."]}, "run_times": {"this_property": ["r²SCAN+U single point, 10 runs (spin-polarised): from 11 s (20 atoms, 32 k-points) to 31 s (40 atoms, 3×3×3 k-mesh) on 16 vCPUs (AMD EPYC), summing to 3.4 min.", "r²SCAN+U single point, 2 runs (20 atoms, 32 k-points, spin-polarised): 19 s each on 4 vCPUs (AMD EPYC).", "UppASD, classical Heisenberg Monte Carlo temperature scan with the model's ground state and spin waves (2 spins and 18 couplings per cell, supercells of some thousands of spins): 21 s on 16 vCPUs (AMD EPYC).", "Together these used 63 vCPU-minutes."]}}